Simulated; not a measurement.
{"material": "amorphous SiO₂/largely crystalline HfO₂ with an oxide layer of 75% Ta and 25% P", "family": "dipole layers between amorphous silica and largely crystalline hafnia", "design": {"dopant": "Ta", "codopant": "P", "share": 25}, "added_cations_1e14_per_cm2": {"P": 1.81, "Ta": 5.44}, "method": "Learned potentials made this structure. NEP89 quenched the two films, and PET-MAD relaxed them, and then, with every mass set to 25 u, melted the middle of the stack at 5000 K, held it at 3200 K for 4.5 ps, cooled it to 1400 K in 9 ps and then to 100 K, and relaxed it. r²SCAN at 500 eV (PAW, Γ point, dipole correction) then relaxed it for up to 12 steps, towards 0.12 eV/Å. Atoms tagged 0 stayed where the potentials put them, and those tagged 2 moved as one body. The undoped stacks' and crystalline oxides' values were calculated beforehand in the DFT code, with the same PAW files. A threshold shift is the vacuum step of a blank, which is the same stack with a layer of HfO₂, less this stack's. In trials with P alone, no chain of bonds joined the silica to the hafnia in 3 of 16 cells. The shift of such a cell is that of two separate faces with the oxide between them, and not of a bonded gate stack.", "check_against_measurements": "This method missed its check: for six elements, differences between mean shifts were 0.32 V off, where 0.25 was allowed and predicting no change gives 0.44. That supports a large change's direction, and not its size. The other quantities are unchecked.", "limits": "There is no silicon channel, gate metal or fixed charge, and the layer was put at the interface by hand. The potentials have no explicit long-range electrostatics. PET-MAD's energies favour large dipoles more than r²SCAN's do, so it probably exaggerates differences between layers. The slab's free faces can set its gap. The melt's height is fixed by an assumed volume for each oxide, which the added thickness mostly repeats.", "note": "This is one small glass. Its step scatters from glass to glass by 0.6 to 1.2 V, depending on the layer, so only the mean of many is a prediction. A state's shares are as the DFT code divides it among the atoms, and another division would give other shares.", "zero_of_the_shifts": "The blank only adds HfO₂ to HfO₂, which should shift nothing, yet its vacuum step lies 0.26 ± 0.05 V from that of the stack with no layer, for an unknown cause. So the zero of these shifts is unsure by about that much, and those from the blank were mostly more negative than the measured ones. This layer's mean shift is negative from the blank and positive from the stack with no layer, so the calculation doesn't show which way it moves a threshold.", "threshold_shift_of_all_cells_V": {"mean": -0.209, "standard_error": 0.077, "cells": 125, "mean_from_the_stack_with_no_layer": 0.042}, "r2SCAN": {"vacuum_step_hafnia_less_silica_eV": -0.763, "slab_gap_eV": 3.45, "highest_filled_state_shares": {"Si": 0.0, "O": 0.95, "Hf": 0.04, "P": 0.0, "Ta": 0.02}, "lowest_empty_state_shares": {"Si": 0.01, "O": 0.35, "Hf": 0.04, "P": 0.0, "Ta": 0.61}, "threshold_shift_V": -0.842, "largest_force_left_eV_per_angstrom": 0.26, "dopants": {"P": {"effective_coordination_number": 3.96, "oxygen_bond_angstrom": 1.532, "share_of_its_oxygens_on_Si": 0.12, "share_of_its_oxygens_on_Hf": 0.75}, "Ta": {"effective_coordination_number": 4.66, "oxygen_bond_angstrom": 1.915, "share_of_its_oxygens_on_Si": 0.16, "share_of_its_oxygens_on_Hf": 0.64}}, "Si_O_Si_bridges": 44, "oxygens_on_one_Si": 8, "O_O_bonds": 0}, "structure_from_the_learned_potentials": {"cell_angstrom": [10.5, 10.5, 30.0], "elements": "Si Si O O Si O O Si O Si Si Si O O O O Si Si O O O O Si O O O O O Si O Si O O O O O Si O Si O Si O O O O O O O O O Si O Si Si Si Si O Si O O O O O Si Si O O O O O O Si O Hf O Hf O O O O O O O O O Hf O Hf Hf O O O O O O Hf Hf O Hf Hf O O O O O O Hf Hf O Hf Hf Hf O O Hf O Hf O O Hf O Hf O O Hf Hf O Hf O O O O O O Hf O O O O Hf O Hf O O O O P O Ta O O Ta O O O O O Ta O O Ta O Ta O O P O O O Ta O O", "tags": "0110000100011010001011010101101001010110101110000001011100011110110101012221211111212112122112121111211222211121222122222222121122211122112211111111111111111111111111111111", "positions_angstrom": [[4.136, 7.156, 6.416], [7.848, 9.647, 12.808], [7.84, 2.664, 11.423], [8.192, 3.64, 8.734], [0.783, 10.255, 6.068], [3.46, 0.611, 9.1], [5.888, 6.121, 8.634], [3.964, 6.443, 11.648], [10.328, 5.417, 8.013], [1.398, 2.364, 6.561], [1.23, 7.497, 5.987], [5.633, 7.822, 13.575], [8.55, 7.245, 11.811], [1.045, 3.868, 6.137], [2.521, 2.863, 9.982], [9.166, 0.664, 8.933], [3.33, 0.616, 7.492], [4.938, 7.411, 9.031], [5.053, 6.49, 12.846], [4.761, 0.127, 6.953], [3.549, 3.183, 13.381], [8.321, 5.301, 13.584], [5.347, 4.935, 7.612], [3.049, 1.017, 11.774], [4.253, 4.158, 8.522], [6.442, 8.839, 12.599], [7.31, 9.97, 7.169], [1.196, 6.359, 10.051], [9.434, 8.305, 10.953], [4.71, 5.647, 6.297], [8.677, 3.497, 10.286], [0.608, 2.029, 7.942], [0.932, 1.259, 5.432], [1.046, 0.628, 10.126], [3.703, 7.352, 7.975], [3.783, 5.033, 10.947], [5.804, 9.42, 7.237], [4.84, 2.736, 11.058], [9.05, 5.776, 12.267], [8.168, 1.87, 6.787], [10.47, 1.516, 9.322], [9.794, 10.191, 6.664], [7.67, 0.707, 13.171], [5.016, 1.0, 13.351], [2.567, 6.892, 12.298], [0.265, 6.257, 5.544], [1.03, 7.616, 7.616], [5.348, 8.243, 6.169], [2.071, 10.156, 7.086], [5.714, 8.797, 8.741], [7.937, 3.423, 7.161], [10.113, 2.772, 10.249], [8.584, 0.428, 7.411], [2.531, 1.242, 10.266], [3.908, 3.702, 10.062], [1.121, 6.837, 11.618], [6.418, 3.913, 6.984], [10.377, 4.962, 6.45], [2.784, 7.264, 5.559], [4.45, 7.501, 10.545], [8.699, 9.674, 11.401], [8.802, 4.964, 10.892], [6.942, 3.08, 13.943], [0.256, 6.779, 8.781], [4.155, 2.048, 12.412], [0.442, 8.311, 11.58], [2.973, 2.084, 6.863], [9.585, 7.771, 9.41], [0.846, 8.879, 5.217], [0.175, 5.852, 12.501], [8.918, 4.305, 6.206], [7.961, 2.275, 12.996], [3.568, 0.331, 24.719], [10.188, 7.329, 23.256], [6.054, 2.079, 22.956], [3.583, 9.23, 20.35], [6.052, 5.578, 22.963], [8.041, 3.782, 19.505], [3.222, 3.533, 17.221], [7.413, 7.022, 20.371], [1.926, 5.564, 15.246], [9.904, 7.244, 21.107], [0.803, 9.077, 22.963], [4.671, 7.354, 21.104], [0.801, 5.58, 22.969], [3.782, 5.525, 20.591], [4.994, 4.458, 15.548], [2.275, 2.08, 24.348], [5.982, 0.562, 19.199], [8.817, 3.828, 24.724], [8.778, 2.084, 22.76], [4.91, 2.389, 19.144], [7.541, 0.579, 20.568], [3.531, 2.086, 22.764], [9.738, 8.998, 19.227], [10.188, 3.829, 23.253], [3.54, 2.011, 20.594], [9.769, 5.732, 18.972], [6.908, 4.778, 14.94], [9.263, 3.768, 17.728], [6.053, 9.078, 22.96], [1.694, 8.842, 19.658], [9.708, 5.198, 16.226], [3.529, 9.077, 22.767], [3.566, 3.828, 24.722], [8.775, 5.578, 22.767], [2.274, 5.578, 24.352], [0.708, 0.219, 19.389], [4.829, 0.421, 21.13], [8.333, 9.066, 20.601], [2.274, 9.077, 24.351], [8.87, 2.131, 20.591], [8.817, 0.331, 24.714], [8.815, 7.329, 24.726], [7.523, 9.077, 24.348], [4.179, 7.864, 18.792], [10.191, 0.329, 23.247], [6.376, 3.828, 24.774], [3.526, 5.578, 22.766], [7.525, 2.08, 24.344], [3.566, 7.328, 24.721], [4.941, 0.329, 23.249], [6.378, 0.331, 24.774], [1.126, 3.827, 24.78], [8.703, 5.433, 20.617], [7.523, 5.577, 24.351], [6.864, 1.622, 17.774], [3.034, 3.946, 15.143], [1.128, 0.33, 24.774], [1.125, 7.331, 24.783], [6.375, 7.329, 24.776], [9.877, 1.892, 18.898], [4.849, 1.72, 16.034], [10.013, 0.365, 21.077], [4.937, 3.828, 23.248], [8.777, 9.075, 22.766], [2.23, 0.449, 20.759], [9.91, 3.83, 21.212], [0.803, 2.081, 22.96], [4.938, 7.327, 23.25], [2.624, 3.899, 19.65], [5.59, 3.062, 17.368], [4.176, 10.337, 18.827], [1.917, 6.334, 20.303], [5.274, 5.423, 19.147], [0.073, 0.66, 14.688], [10.334, 2.215, 14.856], [6.735, 7.358, 17.292], [4.886, 0.145, 15.015], [6.489, 9.901, 15.852], [6.644, 9.104, 19.381], [5.885, 7.234, 18.99], [4.534, 3.793, 21.254], [2.102, 1.804, 18.69], [0.862, 10.158, 17.325], [0.99, 8.202, 14.983], [1.156, 6.974, 17.628], [0.46, 6.544, 16.003], [9.311, 7.846, 16.353], [1.208, 2.852, 14.905], [0.566, 7.263, 19.486], [6.627, 7.046, 14.692], [1.226, 9.931, 15.589], [2.978, 10.475, 15.365], [0.854, 3.873, 17.808], [2.136, 3.29, 18.316], [9.507, 2.442, 16.098], [8.453, 8.975, 14.159], [9.53, 2.571, 13.562], [7.624, 8.315, 15.824], [7.344, 4.13, 16.78], [4.594, 8.748, 14.358]]}, "structure_after_r2SCAN": {"cell_angstrom": [10.5, 10.5, 30.0], "elements": "Si Si O O Si O O Si O Si Si Si O O O O Si Si O O O O Si O O O O O Si O Si O O O O O Si O Si O Si O O O O O O O O O Si O Si Si Si Si O Si O O O O O Si Si O O O O O O Si O Hf O Hf O O O O O O O O O Hf O Hf Hf O O O O O O Hf Hf O Hf Hf O O O O O O Hf Hf O Hf Hf Hf O O Hf O Hf O O Hf O Hf O O Hf Hf O Hf O O O O O O Hf O O O O Hf O Hf O O O O P O Ta O O Ta O O O O O Ta O O Ta O Ta O O P O O O Ta O O", "tags": "0110000100011010001011010101101001010110101110000001011100011110110101012221211111212112122112121111211222211121222122222222121122211122112211111111111111111111111111111111", "positions_angstrom": [[4.136, 7.156, 6.416], [7.695, 9.87, 12.557], [7.714, 3.076, 11.311], [8.192, 3.64, 8.734], [0.783, 10.255, 6.068], [3.46, 0.611, 9.1], [5.888, 6.121, 8.634], [3.959, 6.448, 11.623], [10.328, 5.417, 8.013], [1.398, 2.364, 6.561], [1.23, 7.497, 5.987], [5.775, 7.913, 13.372], [8.56, 7.331, 11.754], [1.045, 3.868, 6.137], [2.531, 2.86, 10.006], [9.166, 0.664, 8.933], [3.33, 0.616, 7.492], [4.938, 7.411, 9.031], [5.066, 6.564, 12.796], [4.761, 0.127, 6.953], [3.58, 3.166, 13.266], [8.24, 5.201, 13.272], [5.347, 4.935, 7.612], [3.076, 0.959, 11.76], [4.253, 4.158, 8.522], [6.396, 8.911, 12.248], [7.31, 9.97, 7.169], [1.191, 6.39, 10.065], [9.444, 8.384, 10.887], [4.71, 5.647, 6.297], [8.758, 3.639, 10.227], [0.608, 2.029, 7.942], [0.932, 1.259, 5.432], [1.048, 0.631, 10.124], [3.703, 7.352, 7.975], [3.826, 5.014, 10.964], [5.804, 9.42, 7.237], [4.865, 2.671, 11.02], [9.086, 5.852, 12.133], [8.168, 1.87, 6.787], [10.466, 1.514, 9.326], [9.794, 10.191, 6.664], [7.493, 0.944, 12.686], [4.995, 0.953, 13.402], [2.579, 6.941, 12.268], [0.265, 6.257, 5.544], [1.03, 7.616, 7.616], [5.348, 8.243, 6.169], [2.071, 10.156, 7.086], [5.714, 8.797, 8.741], [7.937, 3.423, 7.161], [10.096, 2.747, 10.273], [8.584, 0.428, 7.411], [2.536, 1.236, 10.271], [3.933, 3.678, 10.072], [1.128, 6.933, 11.612], [6.418, 3.913, 6.984], [10.377, 4.962, 6.45], [2.784, 7.264, 5.559], [4.411, 7.511, 10.519], [8.715, 9.758, 11.28], [9.12, 5.133, 10.679], [6.814, 3.159, 13.852], [0.256, 6.779, 8.781], [4.2, 1.977, 12.392], [0.456, 8.405, 11.51], [2.973, 2.084, 6.863], [9.596, 7.809, 9.36], [0.846, 8.879, 5.217], [0.167, 6.024, 12.58], [8.918, 4.305, 6.206], [7.839, 2.501, 12.815], [3.492, 0.211, 24.238], [10.112, 7.208, 22.775], [5.978, 1.959, 22.475], [3.541, 9.164, 19.76], [5.976, 5.458, 22.482], [7.907, 3.795, 19.147], [3.152, 3.578, 16.956], [7.334, 6.896, 19.941], [1.961, 5.662, 14.887], [9.862, 7.168, 20.649], [0.727, 8.957, 22.482], [4.631, 7.187, 20.592], [0.724, 5.46, 22.488], [3.675, 5.399, 20.143], [4.946, 4.615, 15.379], [2.199, 1.96, 23.867], [6.0, 0.456, 18.451], [8.74, 3.708, 24.243], [8.701, 1.964, 22.279], [4.872, 2.21, 18.749], [7.431, 0.453, 19.976], [3.454, 1.966, 22.283], [9.618, 8.885, 18.764], [10.112, 3.709, 22.772], [3.514, 1.87, 20.162], [9.709, 5.667, 18.512], [6.833, 4.949, 14.719], [9.172, 3.716, 17.352], [5.977, 8.958, 22.48], [1.618, 8.791, 19.098], [9.713, 5.175, 15.777], [3.452, 8.957, 22.286], [3.49, 3.708, 24.241], [8.698, 5.458, 22.286], [2.198, 5.458, 23.872], [0.595, 0.16, 18.946], [4.747, 0.249, 20.598], [8.232, 8.985, 20.151], [2.198, 8.957, 23.87], [8.692, 2.055, 20.11], [8.74, 0.211, 24.233], [8.739, 7.209, 24.245], [7.447, 8.957, 23.868], [4.102, 7.713, 18.294], [10.115, 0.209, 22.766], [6.299, 3.707, 24.293], [3.449, 5.458, 22.285], [7.449, 1.96, 23.863], [3.489, 7.208, 24.24], [4.865, 0.209, 22.768], [6.302, 0.211, 24.293], [1.049, 3.707, 24.299], [8.675, 5.367, 20.189], [7.447, 5.457, 23.87], [7.044, 1.967, 17.576], [3.023, 4.035, 14.944], [1.052, 0.21, 24.293], [1.049, 7.211, 24.302], [6.299, 7.209, 24.295], [9.802, 1.861, 18.503], [4.911, 1.869, 15.984], [9.88, 0.249, 20.608], [4.861, 3.708, 22.768], [8.701, 8.955, 22.285], [2.159, 0.346, 20.252], [9.832, 3.708, 20.74], [0.727, 1.96, 22.48], [4.862, 7.206, 22.769], [2.471, 3.728, 19.34], [5.623, 3.379, 17.294], [4.125, 10.229, 18.206], [1.863, 6.27, 19.796], [5.189, 5.207, 18.596], [0.146, 0.768, 14.231], [10.311, 2.286, 14.513], [6.629, 7.199, 16.874], [4.851, 0.238, 15.15], [6.417, 10.052, 16.291], [6.512, 8.953, 18.957], [5.805, 7.109, 18.581], [4.504, 3.692, 20.77], [2.006, 1.696, 18.164], [0.601, 10.162, 16.874], [0.862, 8.278, 14.54], [1.051, 6.973, 17.142], [0.394, 6.549, 15.505], [9.186, 7.871, 15.987], [1.139, 2.999, 14.591], [0.485, 7.21, 19.003], [6.873, 7.132, 14.343], [1.161, 9.972, 15.2], [2.964, 10.465, 15.234], [0.763, 3.828, 17.434], [2.017, 3.205, 17.955], [9.458, 2.391, 15.756], [8.108, 9.406, 14.063], [9.449, 2.677, 13.275], [7.52, 8.458, 15.669], [7.347, 4.344, 16.51], [4.991, 8.832, 14.423]]}, "run_times": ["melt and quench of 2 cells with the learned potential PET-MAD, 64 runs (172 atoms): 3,131 to 8,071 s each on 4 vCPUs (AMD EPYC).", "r²SCAN relaxation, 128 runs (172 atoms): 114 to 1,486 s each on 16 vCPUs (AMD EPYC, Intel Xeon).", "HSE06 single point, 4 runs (172 atoms): 612 to 1,026 s each on 16 vCPUs (AMD EPYC, Intel Xeon)."]}